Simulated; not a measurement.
{"property": "hyperfine couplings of a paramagnetic defect, as ESR and ENDOR would see them", "host": "bixbyite In₂O₃", "formula": "In2O3", "defect": "Ga on a site of In next to N on a site of O", "symbol": "Ga_In–N_O", "charge": 3, "spin_S": "1", "lies_on": "site 2 of In's 2 kinds (6 O at a mean 2.19 Å in the crystal)", "method": "Every coupling is calculated by DFT, and not measured, in the plane-wave PAW program VASP 6.6.1 (a patched build), with the tensors as in Szász, Hornos, Marsman and Gali (Phys. Rev. B 88, 075202). Each is under its method's name: the screened hybrid HSE06; DD-PBE0, an unscreened hybrid with a share of 1/ε∞ = 0.232 of exact exchange (with ε∞ from r²SCAN in our DFT code); the meta-GGA r²SCAN; or the GGA PBEsol. With less exact exchange a trapped carrier tends to spread further. The cell has 160 sites, on r²SCAN's lattice from our DFT code, with the Γ point alone, a cutoff of 405 eV and the PAW files Ga_d_GW, In_d, N and O. The starting structure and the spin came from an earlier search over sites, shapes and spins, in r²SCAN and HSE06 in our DFT code. HSE06 relaxed it at that spin, aiming at forces under 0.05 eV/Å. Each method was then made self-consistent at that one structure and spin, from HSE06's orbitals. The contact term includes VASP's perturbative term for the core's polarisation at N and O, which VASP finds with a GGA's potential in every method. It leaves out the frozen core's polarisation at Ga and In. The calculation is scalar-relativistic, with no spin–orbit coupling, and so has no g shift and no orbital term. It has no vibrations either. Nuclear spins, moments and abundances are from EasySpin's table, after Stone (IAEA INDC(NDS)-0658 and 0650).", "lab_check": "For nuclei other than transition-metal guests' own, the method passed its check against 73 measured couplings of 45 centres: HSE06's median error in a coupling's size was 7%, with 65 within 30%. DD-PBE0's was 7%, r²SCAN's 10% and PBEsol's 19%. HSE06's median error in 16 measured quadrupole couplings' sizes was 8%, and 58 of 71 centres had the point group of their source's model. Signs weren't checked, and many of the measured values were read from abstracts or from others' tables. Another 8 measured centres have no finished calculation.", "known_error": "In tests in HSE06 on a few centres, the largest coupling of the atom with the most spin changed by up to 7% in a cell twice as large (5 centres, in SiC, AlN, Si₃N₄ and HfO₂), by up to 3% with a higher cutoff and finer grids (9 centres), and by under 1% when relaxed further (10). In the first two of those tests, weaker couplings changed by up to 11% and 6%. All of those were at the Γ point. For five more centres in smaller cells of InGaZnO₄, In₂O₃ and ZnO, three of them at a mean-value point, the higher cutoff and finer grids changed none by over 4%. In narrower gaps the spin reaches further, and the errors are larger: for Se⁺ in Si, in PBEsol, 512 sites on a mesh changed the nearest Si's coupling by about 20%, and a weaker one by over a factor of two. Each PAW file was tested on a few small radicals or free ions, against all-electron X2C in PySCF in the same functional, with the coupling's operator by our own code. Each isotope below has VASP's error in a for the worst test with s-like spin, and for the worst with pure p or d spin, whose a comes from polarisation alone, where there was such a test. Those errors are percentages of the all-electron HSE06 value, and a positive one lies on the side away from zero. With p or d spin, much of r²SCAN's and PBEsol's difference from HSE06 in a is this error in the core's treatment, so b and the atoms' spins compare the functionals more fairly. The field gradients weren't tested in that way. Quadrupole couplings of B, Zn, Ga, Ge and In may be somewhat off. Searching 61 defects again, with three times the random moves, found a lower state at 7 of their 183 stable charges (4%).", "definitions": "Couplings are for H = S·A·I, with the state's whole spin S, and include the sign of the isotope's magnetic moment. The isotropic part a is the contact term. The axial part b is half of the dipolar principal value of largest size, so an axial tensor has a + 2b along its axis and a − b across it. At g = 2, 28.0 MHz splits a line by 1 mT. Vzz is the electric field gradient's principal value of largest size, and η is |Vxx − Vyy|/|Vzz|. In the methods other than HSE06, b and Vzz are from the principal values whose axes lie nearest to HSE06's. An atom's spin is the net spin, in electrons, of all the space that is nearer to it than to any other atom, so a vacancy's is shared among its neighbours. The parts by angular momentum are those within its PAW sphere, which misses much of a diffuse orbital and can take in some of a neighbour's. Places are in Å from the defect's middle. They and the axes are in the Cartesian frame of the primitive cell below. A small v is a vacancy.", "notes": ["Another state, with S = 0, was relaxed too, and in HSE06 lies 0.10 eV above this one, which is too close to tell which is the ground state."], "structure_in_HSE06": {"in_words": "One N lies between the sites, with 1 O at 1.25 Å and 1 Ga at 2.06 Å. One Ga lies 0.58 Å from a 6-fold site of In, with 4 O at 1.89 to 1.97 Å and 1 N at 2.06 Å. A 4-fold site of O is empty, 1.16 Å from the N and 2.55 Å from the Ga. Those two atoms are 2.06 Å apart. Of the host's other atoms, these have drawn apart: In–O from 2.23 to 2.98 Å.", "atoms_as_element_x_y_z_spin": ["N 0.65 -0.18 0.23 1.16", "Ga -1.39 -0.38 0.42 0.04", "O 1.01 -0.99 1.11 0.62", "O -1.96 1.00 -0.73 0.01", "O -1.90 -1.77 1.60 0.00", "O -1.61 -1.66 -1.05 0.03", "O -1.60 0.86 1.94 0.02", "In 2.18 -0.47 -2.18 0.01", "In -0.54 1.85 -2.17 0.00", "In 2.21 2.26 0.23 0.01", "O 0.68 3.12 -1.03 0.01", "O 3.35 0.93 -1.06 0.02", "O 1.08 0.99 -3.28 0.00", "In -3.04 -0.42 -2.14 0.00", "In -3.03 2.16 0.83 0.00"]}, "spin_on_all_atoms_by_element": {"HSE06": {"Ga": 0.04, "In": 0.03, "N": 1.16, "O": 0.76}, "DD-PBE0": {"Ga": 0.04, "In": 0.03, "N": 1.16, "O": 0.77}, "r²SCAN": {"Ga": 0.04, "In": 0.04, "N": 1.14, "O": 0.79}, "PBEsol": {"Ga": 0.05, "In": 0.05, "N": 1.06, "O": 0.83}}, "isotopes": {"⁶⁹Ga": {"I": "3/2", "γ/2π_MHz/T": 10.248, "Q_barn": 0.171, "natural_abundance_percent": 60.108, "tests_on_radicals": {"with s-like spin": {"all_electron_a_in_HSE06_MHz": 1783, "VASP's_error_percent": {"HSE06": -1, "r²SCAN": -3, "PBEsol": 0}}, "with pure p spin": {"all_electron_a_in_HSE06_MHz": -310, "VASP's_error_percent": {"HSE06": 22, "r²SCAN": 31, "PBEsol": 5}}, "VASP's_error_in_b_in_HSE06_percent": -2}}, "¹⁴N": {"I": "1", "γ/2π_MHz/T": 3.078, "Q_barn": 0.02044, "natural_abundance_percent": 99.632, "tests_on_radicals": {"with s-like spin": {"all_electron_a_in_HSE06_MHz": 127, "VASP's_error_percent": {"HSE06": 2, "r²SCAN": 13, "PBEsol": 5}}, "with pure p spin": {"all_electron_a_in_HSE06_MHz": 26.2, "VASP's_error_percent": {"HSE06": 6, "r²SCAN": 67, "PBEsol": 22}}, "VASP's_error_in_b_in_HSE06_percent": 3}}, "¹⁷O": {"I": "5/2", "γ/2π_MHz/T": -5.774, "Q_barn": -0.0256, "natural_abundance_percent": 0.038, "tests_on_radicals": {"with s-like spin": {"all_electron_a_in_HSE06_MHz": -275, "VASP's_error_percent": {"HSE06": 3, "r²SCAN": 15, "PBEsol": 6}}, "with pure p spin": {"all_electron_a_in_HSE06_MHz": -58.8, "VASP's_error_percent": {"HSE06": 5, "r²SCAN": 69, "PBEsol": 19}}, "VASP's_error_in_b_in_HSE06_percent": 2}}, "¹¹⁵In": {"I": "9/2", "γ/2π_MHz/T": 9.386, "Q_barn": 0.77, "natural_abundance_percent": 95.71, "tests_on_radicals": {"with s-like spin": {"all_electron_a_in_HSE06_MHz": 3007, "VASP's_error_percent": {"HSE06": -3, "r²SCAN": 0, "PBEsol": 1}}, "with pure p spin": {"all_electron_a_in_HSE06_MHz": -489, "VASP's_error_percent": {"HSE06": -3, "r²SCAN": 2, "PBEsol": -2}}, "VASP's_error_in_b_in_HSE06_percent": 0}}}, "about_the_shells": "No symmetry was imposed on the runs. The approximate point group has those of the crystal's operations that keep the nearby atoms within 0.07 Å (0.2 Å in a flexible network, if its bonds match), and the main spins and their couplings within 15%, in HSE06 or on a mesh if one was run. Spins and tensors are averaged over it, since the supercell and its k-point often have less symmetry than the defect. Where they split like nuclei by more than that, the group found is too low. A shell is the nuclei of one element that lie about as far from the defect's middle and whose principal values match within about 5% of the largest, by symmetry or by chance. Its values are their mean, and its place, neighbours and axis are those of one of them. Only the defect's own atoms, those with the most spin and the most strongly coupled are given, and none that lies nearly as close to the defect's image in the next cell. The values are for one frozen structure, whose spin can be gathered on fewer atoms than ESR finds. A real centre that hops or tunnels between like distortions shows their average, and one on another of the host's sites may differ.", "approximate_point_group": "C1", "shells": [{"nucleus": "⁶⁹Ga", "count": 1, "role": "the defect's own", "place_Å": "-1.39 -0.38 0.42", "from_the_nearest_atom_with_the_most_spin_Å": 2.06, "neighbours": "4 O at 1.89 to 1.97 Å and 1 N at 2.06 Å", "spin_on_each_atom": {"HSE06": 0.044, "DD-PBE0": 0.044, "r²SCAN": 0.042, "PBEsol": 0.049}, "spin_in_its_sphere_in_HSE06": {"s": 0.008, "p": 0.03, "d": 0.015}, "isotropic_a_MHz": {"HSE06": 60.5, "DD-PBE0": 61.3, "r²SCAN": 61.5, "PBEsol": 85.2}, "axial_b_MHz": {"HSE06": 12.9, "DD-PBE0": 13.0, "r²SCAN": 12.7, "PBEsol": 13.5}, "principal_values_in_HSE06_MHz": [86.4, 47.6, 47.5], "axis_of_b_in_HSE06": "0.99 0.08 -0.08", "quadrupole_coupling_eQVzz/h_MHz": {"HSE06": 50.7, "DD-PBE0": 50.7, "r²SCAN": 48.8, "PBEsol": 47.4}, "η_in_HSE06": 0.38}, {"nucleus": "¹⁴N", "count": 1, "role": "the defect's own and the one with the most spin in HSE06", "place_Å": "0.65 -0.18 0.23", "neighbours": "1 O at 1.25 Å and 1 Ga at 2.06 Å", "spin_on_each_atom": {"HSE06": 1.161, "DD-PBE0": 1.157, "r²SCAN": 1.135, "PBEsol": 1.064}, "spin_in_its_sphere_in_HSE06": {"s": 0.027, "p": 0.767}, "isotropic_a_MHz": {"HSE06": 19.0, "DD-PBE0": 18.2, "r²SCAN": 34.2, "PBEsol": 12.4}, "core's_part_of_a_in_HSE06_MHz": -31.2, "axial_b_MHz": {"HSE06": -16.3, "DD-PBE0": -16.3, "r²SCAN": -16.2, "PBEsol": -14.4}, "principal_values_in_HSE06_MHz": [42.0, 28.6, -13.7], "axis_of_b_in_HSE06": "0.34 -0.63 0.69", "quadrupole_coupling_eQVzz/h_MHz": {"HSE06": 1.8, "DD-PBE0": 1.8, "r²SCAN": 2.02, "PBEsol": 1.88}, "η_in_HSE06": 0.51}, {"nucleus": "¹⁷O", "count": 1, "place_Å": "1.01 -0.99 1.11", "from_the_nearest_atom_with_the_most_spin_Å": 1.25, "neighbours": "1 N at 1.25 Å and 2 In at 2.44 to 2.48 Å", "spin_on_each_atom": {"HSE06": 0.615, "DD-PBE0": 0.615, "r²SCAN": 0.605, "PBEsol": 0.601}, "spin_in_its_sphere_in_HSE06": {"s": 0.01, "p": 0.496}, "isotropic_a_MHz": {"HSE06": -28.2, "DD-PBE0": -26.6, "r²SCAN": -41.7, "PBEsol": -10.7}, "core's_part_of_a_in_HSE06_MHz": 45.9, "axial_b_MHz": {"HSE06": 28.2, "DD-PBE0": 28.1, "r²SCAN": 27.7, "PBEsol": 26.2}, "principal_values_in_HSE06_MHz": [-70.6, -42.1, 28.2], "axis_of_b_in_HSE06": "0.29 -0.64 0.71", "quadrupole_coupling_eQVzz/h_MHz": {"HSE06": -6.91, "DD-PBE0": -6.9, "r²SCAN": -6.98, "PBEsol": -6.52}, "η_in_HSE06": 0.21}, {"nucleus": "¹¹⁵In", "count": 1, "place_Å": "2.21 2.26 0.23", "from_the_nearest_atom_with_the_most_spin_Å": 2.9, "neighbours": "5 O at 2.08 to 2.17 Å", "spin_on_each_atom": {"HSE06": 0.009, "DD-PBE0": 0.009, "r²SCAN": 0.009, "PBEsol": 0.013}, "spin_in_its_sphere_in_HSE06": {"s": -0.002, "p": 0.001, "d": 0.004}, "isotropic_a_MHz": {"HSE06": -21.7, "DD-PBE0": -21.4, "r²SCAN": -22.0, "PBEsol": -9.14}, "axial_b_MHz": {"HSE06": 2.3, "DD-PBE0": 2.32, "r²SCAN": 2.26, "PBEsol": 2.81}, "principal_values_in_HSE06_MHz": [-24.4, -23.6, -17.1], "axis_of_b_in_HSE06": "0.67 0.75 0.02", "quadrupole_coupling_eQVzz/h_MHz": {"HSE06": 317, "DD-PBE0": 316, "r²SCAN": 301, "PBEsol": 300}, "η_in_HSE06": 0.16}, {"nucleus": "¹¹⁵In", "count": 1, "place_Å": "2.18 -0.47 -2.18", "from_the_nearest_atom_with_the_most_spin_Å": 2.87, "neighbours": "5 O at 2.09 to 2.17 Å", "spin_on_each_atom": {"HSE06": 0.009, "DD-PBE0": 0.01, "r²SCAN": 0.009, "PBEsol": 0.014}, "spin_in_its_sphere_in_HSE06": {"s": -0.001, "p": 0.001, "d": 0.004}, "isotropic_a_MHz": {"HSE06": -19.2, "DD-PBE0": -18.8, "r²SCAN": -18.9, "PBEsol": -0.54}, "axial_b_MHz": {"HSE06": 2.44, "DD-PBE0": 2.46, "r²SCAN": 2.37, "PBEsol": 2.96}, "principal_values_in_HSE06_MHz": [-22.0, -21.3, -14.3], "axis_of_b_in_HSE06": "-0.61 0.09 0.79", "quadrupole_coupling_eQVzz/h_MHz": {"HSE06": 237, "DD-PBE0": 237, "r²SCAN": 223, "PBEsol": 221}, "η_in_HSE06": 0.23}, {"nucleus": "¹¹⁵In", "count": 1, "place_Å": "2.22 -0.38 3.13", "from_the_nearest_atom_with_the_most_spin_Å": 3.3, "neighbours": "6 O at 2.09 to 2.44 Å", "spin_on_each_atom": {"HSE06": 0.007, "DD-PBE0": 0.008, "r²SCAN": 0.008, "PBEsol": 0.011}, "spin_in_its_sphere_in_HSE06": {"s": 0.001, "p": 0.003, "d": 0.003}, "isotropic_a_MHz": {"HSE06": 12.4, "DD-PBE0": 12.8, "r²SCAN": 18.6, "PBEsol": 32.7}, "axial_b_MHz": {"HSE06": 3.11, "DD-PBE0": 3.16, "r²SCAN": 3.19, "PBEsol": 3.79}, "principal_values_in_HSE06_MHz": [18.6, 9.55, 9.07], "axis_of_b_in_HSE06": "0.58 0.14 0.80", "quadrupole_coupling_eQVzz/h_MHz": {"HSE06": 209, "DD-PBE0": 209, "r²SCAN": 197, "PBEsol": 198}, "η_in_HSE06": 0.22}, {"nucleus": "¹⁷O", "count": 1, "place_Å": "-1.61 -1.66 -1.05", "from_the_nearest_atom_with_the_most_spin_Å": 2.99, "neighbours": "1 Ga at 1.97 Å and 3 In at 2.19 to 2.24 Å", "spin_on_each_atom": {"HSE06": 0.026, "DD-PBE0": 0.026, "r²SCAN": 0.03, "PBEsol": 0.035}, "spin_in_its_sphere_in_HSE06": {"s": 0.001, "p": 0.022}, "isotropic_a_MHz": {"HSE06": -3.85, "DD-PBE0": -3.8, "r²SCAN": -4.64, "PBEsol": -3.78}, "core's_part_of_a_in_HSE06_MHz": 1.77, "axial_b_MHz": {"HSE06": -2.32, "DD-PBE0": -2.35, "r²SCAN": -2.68, "PBEsol": -2.8}, "principal_values_in_HSE06_MHz": [-8.49, -1.56, -1.49], "axis_of_b_in_HSE06": "0.73 0.55 0.41", "quadrupole_coupling_eQVzz/h_MHz": {"HSE06": -2.29, "DD-PBE0": -2.29, "r²SCAN": -2.23, "PBEsol": -2.16}, "η_in_HSE06": 0.74}, {"nucleus": "¹¹⁵In", "count": 1, "place_Å": "2.25 -3.10 0.71", "from_the_nearest_atom_with_the_most_spin_Å": 3.36, "neighbours": "6 O at 2.09 to 2.48 Å", "spin_on_each_atom": {"HSE06": 0.006, "DD-PBE0": 0.006, "r²SCAN": 0.007, "PBEsol": 0.009}, "spin_in_its_sphere_in_HSE06": {"p": 0.002, "d": 0.003}, "isotropic_a_MHz": {"HSE06": 1.91, "DD-PBE0": 2.13, "r²SCAN": 5.58, "PBEsol": 12.4}, "axial_b_MHz": {"HSE06": 2.76, "DD-PBE0": 2.81, "r²SCAN": 2.83, "PBEsol": 3.37}, "principal_values_in_HSE06_MHz": [7.44, -1.18, -0.53], "axis_of_b_in_HSE06": "-0.61 0.79 0.11", "quadrupole_coupling_eQVzz/h_MHz": {"HSE06": 294, "DD-PBE0": 293, "r²SCAN": 280, "PBEsol": 280}, "η_in_HSE06": 0.04}], "zero_field_splitting": {"about": "It's for H = D(Sz² − S(S+1)/3) + E(Sx² − Sy²), and has only the electrons' magnetic dipole interaction, in one spin-polarised determinant. That leaves out spin–orbit coupling, which matters beside heavier atoms, or where two spins share one atom or a diatomic. It isn't corrected for spin contamination, which can change it by tens of per cent. A D or an E under about 150 MHz can be wholly the supercell's, and where E is near D/3, D's sign means little. Unless symmetry makes it zero, a small E beside a large D is rough, and is given only as a bound. It missed its check against 8 measured centres in diamond, SiC and h-BN: HSE06's median error in D's size was 42%, with 6 too large, and PBEsol's was 23%.", "D_MHz": {"HSE06": 32944, "DD-PBE0": 32655, "r²SCAN": 32709, "PBEsol": 26505}, "size_of_E_MHz": {"HSE06": "under 430", "DD-PBE0": "under 420", "r²SCAN": "under 430", "PBEsol": "under 360"}, "axis_in_HSE06": "0.32 -0.64 0.70"}, "agreement_between_methods": {"about": "Each is against HSE06. The overlap is 1 − Σ|s − s′|/Σ(|s| + |s′|) over all atoms, and is 1 where their spins are the same. The counts and the mean are over the shells above that have a principal value of 5 MHz or more in HSE06, and the mean is of the changes' sizes, in the principal value whose axis lies nearest to that of HSE06's largest. DD-PBE0 has nearly HSE06's share of exact exchange in this host, so their agreement is little test.", "DD-PBE0": {"overlap_of_the_atoms'_spins": 1.0, "shells_with_the_same_sign_of_a": "8 of 8", "same_strongest_shell": true, "mean_change_in_the_largest_principal_value_percent": 2}, "r²SCAN": {"overlap_of_the_atoms'_spins": 0.98, "shells_with_the_same_sign_of_a": "8 of 8", "same_strongest_shell": true, "mean_change_in_the_largest_principal_value_percent": 20}, "PBEsol": {"overlap_of_the_atoms'_spins": 0.94, "shells_with_the_same_sign_of_a": "8 of 8", "same_strongest_shell": true, "mean_change_in_the_largest_principal_value_percent": 62}}, "host_crystal": {"space_group": "Ia-3", "primitive_cell_Å": ["5.0785 5.0785 5.0785", "5.0785 -5.0785 -5.0785", "-5.0785 5.0785 -5.0785"], "supercell_matrix": [[-1, 1, 0], [-1, -1, -2], [-1, -2, -1]], "nearest_image_Å": 14.4}, "run_times": ["a rough start in PBEsol or PBEsol+U, an HSE06 relaxation, and the couplings in HSE06 and then in the three other methods, in VASP (160 atoms): 12,710 s on 32 vCPUs (AMD EPYC).", "a rough start in PBEsol or PBEsol+U and an HSE06 relaxation of the other state, in VASP (160 atoms): 4,046 s on 32 vCPUs (AMD EPYC)."]}